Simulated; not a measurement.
{"formula": "SrYCuTeS2", "space_group": "Cmcm", "property": "Bader charges", "method": {"name": "r²SCAN+rVV10, with Bader's analysis of the density", "program": "our DFT code", "known_error": "In our tests on over 100 crystals, our DFT code's and VASP's mean charges of an element differed by 0.01 e in the median, and by about 0.3 e at most, in perchlorates, where our DFT code's match a calculation with all the electrons."}, "notes": ["A Bader charge is not an oxidation state: in a salt it's usually smaller, and in an alloy it also counts how the atoms share the space.", "Our own script averages the atoms' charges, and gives any maximum of the density on a bond between two like atoms of a non-metal or metalloid to those atoms.", "The values leave out spin–orbit coupling.", "The remaining notes are on the crystal's structure and ground state.", "r²SCAN+rVV10 puts Cu's and Ag's filled d levels too high, so such a compound's gap is typically 0.6 to 1.1 eV too narrow, and can close."], "structure": {"cell": {"a": 4.014, "b": 13.889, "c": 10.936}, "sites": [["Sr", "4c", 0, 0.2136, 0.25], ["Y", "4a", 0, 0, 0], ["Cu", "4c", 0, 0.5209, 0.25], ["Te", "4c", 0, 0.9007, 0.25], ["S", "8f", 0, 0.3796, 0.5799]], "relaxed_in": "r²SCAN+rVV10", "starting_structure": "a calculated one from the Open Quantum Materials Database"}, "values": {"mean_charges_e": {"Sr": 1.53, "Y": 1.96, "Cu": 0.24, "Te": -1.09, "S": -1.32}, "mean_basin_volumes_Å3": {"Sr": 19.8, "Y": 14.8, "Cu": 14.2, "Te": 39.7, "S": 31.9}}, "ground_state": {"method": "r²SCAN+rVV10", "program": "our DFT code", "energy_above_hull_meV_per_atom": 67, "magnetic_order": "none"}, "run_times": {"this_property": ["Our DFT code, r²SCAN+rVV10 single point with Bader charges (12 atoms, 144 k-points): 35 s on 4 vCPUs (AMD EPYC)."]}}